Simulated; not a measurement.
{"formula": "CrRu4Ga3", "space_group": "I4/mmm", "property": "plasma frequency and Fermi velocity", "method": {"name": "r²SCAN", "program": "The DFT code and BoltzTraP2 26.3.1", "known_error": "In our tests on 28 metals, its plasma frequencies missed the measured ones by 13% in the median and were mostly too high, most of all in the magnets Fe and FeSn, at 1.7 and 2.6 times the measured."}, "notes": ["BoltzTraP2 interpolated the bands from 444 irreducible k-points. The sums over the Fermi surface are at 300 K, without spin–orbit coupling. The plasma frequency is Drude's, unscreened. All electrons are taken to have one mean free path λ, which isn't calculated. Correlations that make electrons heavier are left out.", "These are the figures of the magnetic order that is given, and can change much with that order.", "The remaining notes are on the crystal's structure and ground state.", "r²SCAN puts the magnetic metals Cr, Fe and Co too low in energy beside many of their compounds, so one that has been made can seem unstable, most of all where that element is among its competing phases.", "r²SCAN can give a metal moments that are too large, or that the real one lacks, and can choose the wrong order."], "values": {"plasma_frequency_eV": 4.76, "rms_fermi_velocity_1e5_m_per_s": 3.99, "resistivity_times_mean_free_path_1e-16_ohm_m2": 10.2, "lowest_plasma_frequency_eV": 4.07, "highest_plasma_frequency_eV": 5.07, "resistivity_times_mean_free_path_along_best_axis_1e-16_ohm_m2": 9.2, "resistivity_times_mean_free_path_along_worst_axis_1e-16_ohm_m2": 13.2, "spin_polarisation_of_current_percent": -24}, "structure": {"cell": {"a": 4.243, "c": 11.956}, "sites": [["Cr", "2a", 0, 0, 0], ["Ru", "8g", 0, 0.5, 0.1268], ["Ga", "2b", 0, 0, 0.5], ["Ga", "4e", 0, 0, 0.249]], "relaxed_in": "r²SCAN", "starting_structure": "a calculated one from the Alexandria database"}, "ground_state": {"method": "r²SCAN", "program": "dft", "energy_above_hull_meV_per_atom": 2, "magnetic_order": "ferromagnetic"}, "notes_on_the_results": {"notes": ["The plasma frequency is 5.07 eV in the ab plane and 4.07 along c, with a root mean square of 4.76.", "The resistivity times λ is 9.20 × 10⁻¹⁶ Ω m² in the ab plane and 13.2 along c, with a harmonic mean of 10.2.", "The mean plasma frequency is 2.93 eV for the majority spin and 3.75 eV for the minority spin, which add in squares. In these sums the two spins have 0.54 and 0.19 states per eV and atom, with root-mean-square velocities of 2.86 and 6.13 × 10⁵ m/s. With one relaxation time, the current's spin polarisation is 24%, in favour of the minority spin."]}, "run_times": {"this_property": ["r²SCAN single point with band energies, 5 runs (8 atoms, 1,024 k-points, spin-polarised): from 13 s (bands at 87 k-points) to 24 s (bands at 320 k-points) on 16 vCPUs (AMD EPYC), summing to 1.7 min.", "BoltzTraP2, band interpolation and Boltzmann transport, 3 runs (8 atoms, 13 bands): from 9 s (87 irreducible k-points) to 11 s (444 irreducible k-points) on 4 vCPUs (AMD EPYC), summing to 30 s.", "Together these used 29 vCPU-minutes."]}}